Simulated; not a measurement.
{"material": "amorphous WO₃", "defect": "interstitial H", "method": "These results are calculated by density functional theory, in the hybrid HSE06 unless a key names another functional. The film is modelled by 6 periodic cells, with no surface, which were chosen from 7 for a low energy and a wide gap. First the learned potential PET-MAD-S 1.6 quenched them from the melt at about 70 K/ps, with springs to keep hot anions from pairing. r²SCAN then aged each by keeping whichever of over 100 local disturbances lowered it, and r²SCAN+rVV10 relaxed it to zero stress. Plain r²SCAN then relaxed its atoms once more. Each site is a random hollow of a cell. The film only relaxes about the defect, and isn't melted or annealed with it, so an impurity that was there during growth may be bonded otherwise. The search can move the defect by a bond or more, and to another place at each charge. Our plane-wave PAW DFT code relaxed each charge at fixed volume and spin, first in r²SCAN (500 eV) from distorted starts and from the neighbouring charges' structures, and then in HSE06 (450 eV) from the best of those, at Γ. Spin–orbit coupling and zero-point motion are left out. Charged cells have Kumagai and Oba's correction, and vertical levels that of Gake et al., both in our own code, with the film's dielectric constants from perturbation theory in r²SCAN, at Γ in one to three of its cells. A carrier that is trapped away from the defect gets a point charge of its own, even in a neutral cell. Where such a neutral has one pair and no spin, the defect's point charge is shifted by the dipole of the ions' moves. With a distant carrier the correction is rough, and can be off by more than the error stated below.", "known_error": "In our tests, mostly on vacancies, H and main-group guests in oxides and nitrides, a site's thermodynamic level in HSE06 moved by 0.05 eV in VASP at the same structures (root mean square), by 0.2 in a cell four times as large, and by 0.2 with 60% more starts, which moved a mean of six sites by 0.1. Most hardly moved, and a few by 1 eV or more. Those starts moved HSE06's vertical levels by 0.4 eV, and formation energies in both HSE06 and r²SCAN by 0.2, apart from two sites in Si₃N₄. Where we compared them, HSE06's gaps of such cells lay from about 1.5 eV under measured ones (SiO₂ and AlN) to about 1 over (Nb₂O₅), so whether a level near an edge is in a real film's gap isn't settled.", "check_against_measurements": "In HSE06, eleven vertical levels in amorphous oxides were 0.9 eV from measured absorption, photoemission and detrapping energies (root mean square), which misses our bar of 0.6, though an absorption also has the attraction that these leave out. The error in a change was 1.2 eV, against 2.1 for predicting none. HSE06's thermodynamic levels in two silicate glasses failed against redox potentials in melts: under 80% of pairs were in order, and changes were worse than predicting none. A melt compensates each charge and these cells don't, and the errors follow the defect's charge, by about 1 eV for each unit.", "definitions": "A level is the Fermi level at which two relaxed charges are equal in energy, whatever barrier lies between them. A vertical level keeps the atoms of its first charge, and has no attraction between electron and hole. Each method's edges are its own highest filled and lowest empty levels of the same cell with nothing added. They can be tail states, and they and the film's own traps can lie on the miscoordinated atoms that a fast quench leaves. U is the level at which a charge gains an electron less that at which it loses one. It is given only at sites where every carrier is on or beside the defect, so its mean needn't be the difference of the mean levels. A carrier counts as spread if under about half of it lies in a sphere of 15 atoms' volume. So small a cell can't hold a shallow, hydrogen-like state. A state with no unpaired electron is spin-restricted. Each method has its own state of each charge, which is the lowest that it found before any correction, except that one with a spread carrier has to be 0.7 eV lower to count, and one with a carrier trapped elsewhere 0.5 eV. Charges that weren't tried can be lower, as the film itself can trap further carriers. A bond is any contact within 0.45 Å of the covalent radii's sum that no third atom bridges at over 80°. But two cations, or two anions, that have two N or O neighbours in common count as bonded only if they share a filled orbital near the gap. Formation energies have the Fermi level at the method's own valence edge, and exchange atoms with H₂ molecules. They leave out what the glass itself gained, where undoing the defect shows a gain. An atom's spin or share is that in its Voronoi cell. Where a state lists contacts between the film's cations, two that have an N or O neighbour in common appear only if they share a filled orbital near the gap. A real bond can be missing from that list.", "charges_tried": ["+1", "0", "−1"], "site": "1 of 6", "place_angstrom": [4.88, 7.14, 11.39], "the_host_cells_atoms_by_number_of_bonds_in_r2scan": {"O": {"1": 15, "2": 64, "3": 2}, "W": {"4": 1, "5": 11, "6": 15}}, "structure_before_relaxing_made_from_the_r2scan_host": {"lattice_angstrom": [[7.698, -0.561, 0.898], [-0.561, 14.321, 0.004], [0.907, 0.011, 14.801]], "positions_angstrom": {"O1": [1.35, 9.5, 7.92], "O2": [3.73, 1.76, 2.95], "O3": [6.06, 6.35, 1.94], "O4": [3.58, 9.76, 12.14], "O5": [6.29, 10.19, 11.89], "O6": [10.1, 3.61, 9.81], "O7": [5.3, 1.0, 10.21], "O8": [7.81, 2.11, 10.06], "O9": [10.26, 9.09, 4.66], "O10": [-0.92, -0.09, 4.93], "O11": [8.85, 5.37, 15.01], "O12": [6.98, 7.35, 10.54], "O13": [1.47, 10.93, 5.85], "O14": [10.16, 1.88, 11.82], "O15": [6.04, 0.47, 13.98], "O16": [12.64, 7.96, 5.04], "O17": [3.41, 7.59, 2.33], "O18": [2.94, 11.73, 7.85], "O19": [9.33, 4.67, 7.25], "O20": [7.71, 2.51, 12.82], "O21": [6.68, 5.74, 7.9], "O22": [13.32, 10.51, 4.89], "O23": [8.38, 12.3, 5.19], "O24": [4.68, 11.65, 13.75], "O25": [2.79, 12.42, 12.19], "O26": [9.25, 10.91, 2.98], "O27": [7.54, -0.59, 10.08], "O28": [14.45, 11.84, 2.8], "O29": [15.32, 9.04, 5.65], "O30": [7.5, 1.92, 3.49], "O31": [13.77, 7.51, 7.34], "O32": [2.96, 8.09, 13.92], "O33": [8.05, 4.69, 2.91], "O34": [3.86, 0.63, 12.33], "O35": [0.86, 11.74, 9.44], "O36": [11.8, 11.4, 2.44], "O37": [4.53, 11.26, 10.05], "O38": [1.59, 0.71, 1.72], "O39": [5.66, 7.35, 14.58], "O40": [6.41, 5.96, 4.95], "O41": [5.16, 14.16, 3.34], "O42": [6.26, 4.53, 14.89], "O43": [10.97, 11.66, 4.98], "O44": [2.15, 10.61, 14.28], "O45": [1.21, 7.3, 3.85], "O46": [2.71, 8.28, 6.01], "O47": [2.48, 6.06, 0.59], "O48": [1.61, 8.01, 11.43], "O49": [3.02, 2.79, 6.29], "O50": [3.92, 9.3, 8.51], "O51": [3.57, -0.01, 6.26], "O52": [0.04, 13.15, 12.0], "O53": [5.75, 1.41, 7.74], "O54": [0.39, 8.53, 13.76], "O55": [9.5, 4.7, 12.18], "O56": [-0.97, 11.02, 7.58], "O57": [8.79, 0.45, 14.3], "O58": [4.68, 4.62, 6.33], "O59": [1.46, 1.26, 4.37], "O60": [5.32, 12.97, 8.17], "O61": [3.41, 4.15, 13.48], "O62": [2.15, 3.82, 3.98], "O63": [4.08, 6.82, 7.68], "O64": [5.48, 3.75, 3.25], "O65": [5.77, 1.68, 1.38], "O66": [7.61, 4.64, 10.55], "O67": [0.95, 3.47, 14.45], "O68": [15.32, 14.36, 8.68], "O69": [1.82, 7.13, 9.02], "O70": [3.18, 13.22, 14.75], "O71": [7.22, 6.05, 12.89], "O72": [12.82, 10.08, 7.37], "O73": [0.56, 13.01, 6.88], "O74": [9.86, 2.79, 2.2], "O75": [5.25, 1.82, 5.08], "O76": [3.35, 1.48, 8.54], "O77": [2.06, 13.84, 10.21], "O78": [3.59, 6.15, 4.65], "O79": [10.97, 9.08, 1.63], "O80": [5.22, 13.01, 11.88], "O81": [1.01, 10.56, 11.9], "W82": [2.88, 4.51, 5.45], "W83": [3.47, 1.08, 10.26], "W84": [5.54, 6.21, 6.75], "W85": [8.1, 6.28, 11.2], "W86": [1.76, 9.12, 12.82], "W87": [7.0, 0.78, 9.23], "W88": [1.99, 2.05, 2.68], "W89": [13.01, 11.81, 3.7], "W90": [4.63, 11.38, 8.18], "W91": [3.36, 11.4, 15.31], "W92": [4.3, 1.49, 6.63], "W93": [13.62, 8.93, 6.13], "W94": [6.47, 5.24, 3.3], "W95": [7.61, 1.66, 14.37], "W96": [0.75, 11.34, 7.63], "W97": [2.8, 7.82, 4.11], "W98": [1.26, 12.29, 11.23], "W99": [5.77, 1.7, 3.2], "W100": [4.83, 11.04, 11.89], "W101": [2.71, 8.23, 7.85], "W102": [3.22, 7.78, 0.5], "W103": [7.18, 5.96, 14.72], "W104": [0.7, -0.03, 5.43], "W105": [4.22, 13.72, 13.23], "W106": [9.05, 3.36, 11.13], "W107": [2.44, 4.53, 14.81], "W108": [9.48, 10.79, 4.98], "H109": [4.88, 7.14, 11.39]}}, "gap_in_hse06_ev": 3.86, "gap_in_r2scan_ev": 2.8, "levels": [{"charges": "+1/0", "above_valence_edge_in_hse06_ev": 3.47, "below_conduction_edge_in_hse06_ev": 0.39, "above_valence_edge_in_r2scan_ev": 2.64, "notes_on_hse06": ["Here a carrier lies mainly on the film's atoms beyond the defect's first neighbours at charge 0, in a trap that the film has anyway or that the defect made."]}, {"charges": "0/−1", "above_valence_edge_in_hse06_ev": 3.8, "below_conduction_edge_in_hse06_ev": 0.05, "above_valence_edge_in_r2scan_ev": 2.92, "notes_on_hse06": ["Here a carrier lies mainly on the film's atoms beyond the defect's first neighbours at charge 0 and −1, in a trap that the film has anyway or that the defect made."]}], "states_in_hse06": [{"charge": "+1", "unpaired_electrons": 0, "carriers": "on or beside the defect", "lowest_of_the_charges_tried_at_fermi_levels": "below 3.47 eV", "formation_energy_in_hse06_ev": -3.84, "formation_energy_in_r2scan_ev": -3.06, "correction_included_in_hse06_ev": 0.09, "bonds_of_the_added_H": "O at 0.97 Å", "unpaired_electrons_tried_in_either_method": [0], "starts": {"HSE06": 1, "r²SCAN": 20}, "largest_force_ev_per_angstrom": 0.036, "relaxed_positions_of_atoms_that_moved_over_0.15_angstrom": {"O2": [3.73, 1.93, 2.95], "O6": [9.88, 3.45, 9.66], "O8": [7.69, 1.96, 10.06], "O56": [-0.88, 10.84, 7.64], "O61": [3.3, 4.31, 13.45], "W87": [6.9, 0.57, 9.17], "W106": [8.85, 3.18, 10.95], "H109": [2.55, 4.97, 11.87]}}, {"charge": "0", "unpaired_electrons": 1, "carriers": "some trapped elsewhere in the film", "lowest_of_the_charges_tried_at_fermi_levels": "above 3.47 eV and below 3.80 eV", "formation_energy_in_hse06_ev": -0.38, "formation_energy_in_r2scan_ev": -0.42, "correction_included_in_hse06_ev": 0.0, "bonds_of_the_added_H": "O at 0.97 Å", "atoms_with_most_spin": [{"atom": "W108", "spin": 0.24, "from_the_added_atom_angstrom": 9.4, "bonds": "O at 1.71, O at 1.85, O at 1.93, O at 1.94, O at 1.94, O at 2.26 Å"}, {"atom": "W97", "spin": 0.24, "from_the_added_atom_angstrom": 7.7, "bonds": "O at 1.68, O at 1.87, O at 1.90, O at 1.94, O at 1.98, O at 2.28 Å"}, {"atom": "W91", "spin": 0.17, "from_the_added_atom_angstrom": 7.3, "bonds": "O at 1.77, O at 1.83, O at 1.93, O at 1.93, O at 2.02, O at 2.04 Å"}, {"atom": "W102", "spin": 0.11, "from_the_added_atom_angstrom": 4.7, "bonds": "O at 1.75, O at 1.81, O at 1.85, O at 1.87, O at 1.88 Å"}], "unpaired_electrons_tried_in_either_method": [1], "starts": {"HSE06": 2, "r²SCAN": 24}, "largest_force_ev_per_angstrom": 0.017, "relaxed_positions_of_atoms_that_moved_over_0.15_angstrom": {"O1": [1.5, 9.46, 7.97], "O2": [3.73, 1.92, 2.95], "O6": [9.85, 3.44, 9.66], "O8": [7.67, 1.95, 10.09], "O18": [3.06, 11.66, 7.74], "O35": [1.01, 11.71, 9.41], "O45": [1.2, 7.36, 4.02], "O46": [2.87, 8.17, 6.1], "O50": [4.07, 9.32, 8.47], "O51": [3.4, 0.0, 6.28], "O56": [-0.9, 10.86, 7.67], "O61": [3.28, 4.26, 13.45], "O63": [4.24, 6.8, 7.84], "O72": [13.01, 10.11, 7.39], "O75": [5.2, 1.67, 5.05], "W87": [6.9, 0.55, 9.17], "W106": [8.83, 3.17, 10.95], "H109": [2.53, 4.95, 11.9]}}, {"charge": "−1", "unpaired_electrons": 2, "carriers": "some trapped elsewhere in the film", "lowest_of_the_charges_tried_at_fermi_levels": "above 3.80 eV", "formation_energy_in_hse06_ev": 3.42, "formation_energy_in_r2scan_ev": 2.49, "correction_included_in_hse06_ev": -0.01, "bonds_of_the_added_H": "O at 0.97 Å", "atoms_with_most_spin": [{"atom": "W86", "spin": 0.5, "from_the_added_atom_angstrom": 4.5, "bonds": "O at 1.74, O at 1.90, O at 1.92, O at 1.97, O at 1.99, O at 2.06 Å"}, {"atom": "W91", "spin": 0.31, "from_the_added_atom_angstrom": 7.3, "bonds": "O at 1.79, O at 1.82, O at 1.94, O at 1.96, O at 2.01, O at 2.02 Å"}, {"atom": "W108", "spin": 0.28, "from_the_added_atom_angstrom": 9.4, "bonds": "O at 1.71, O at 1.86, O at 1.93, O at 1.93, O at 1.94, O at 2.27 Å"}, {"atom": "W97", "spin": 0.21, "from_the_added_atom_angstrom": 7.7, "bonds": "O at 1.68, O at 1.86, O at 1.88, O at 1.95, O at 1.99, O at 2.29 Å"}], "other_minima": [{"uncorrected_energy_over_this_in_hse06_ev": 0.02, "unpaired_electrons": 0}], "unpaired_electrons_tried_in_either_method": [0, 2], "starts": {"HSE06": 2, "r²SCAN": 18}, "largest_force_ev_per_angstrom": 0.02, "relaxed_positions_of_atoms_that_moved_over_0.15_angstrom": {"O1": [1.5, 9.48, 7.96], "O6": [9.89, 3.49, 9.67], "O9": [10.31, 9.09, 4.81], "O12": [7.16, 7.45, 10.62], "O17": [3.26, 7.65, 2.32], "O18": [3.07, 11.66, 7.71], "O35": [1.04, 11.76, 9.38], "O45": [1.19, 7.37, 4.05], "O46": [2.89, 8.17, 6.09], "O50": [4.08, 9.32, 8.48], "O51": [3.42, 0.01, 6.3], "O56": [-0.9, 10.89, 7.69], "O61": [3.3, 4.27, 13.46], "O63": [4.27, 6.82, 7.84], "O66": [7.71, 4.69, 10.68], "O72": [13.02, 10.1, 7.39], "O78": [3.64, 6.09, 4.52], "W85": [8.3, 6.42, 11.29], "W86": [1.75, 9.24, 12.96], "W87": [6.93, 0.62, 9.18], "W106": [8.86, 3.25, 10.96], "H109": [2.58, 4.96, 11.93]}}]}